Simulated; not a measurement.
{"formula": "Mg2Ga2Se3S2", "space_group": "P-3m1", "property": "lattice thermal conductivity", "of": {"temperature_K": 600}, "method": {"name": "the phonons' Boltzmann equation with three-phonon, four-phonon and isotope scattering, and wave-like tunnelling between branches, on forces from r²SCAN+rVV10", "program": "The DFT code, phono3py 4.13 and FourPhonon 1.3, with our own scripts for the force constants", "known_error": "In our test of r²SCAN+rVV10 near 300 K on 14 crystals of layers or chains, and none of molecules, it was typically a factor of 1.4 from the measured value, and mostly too high."}, "notes": ["The crystal is taken as perfectly ordered, and any mixing of its elements on one kind of site, as in a solid solution, would usually lower the conductivity, and greatly if their masses differ widely.", "The conductivity is a mean over directions, for the perfect lattice as it is at 0 K, whether or not that survives to this temperature.", "The force constants were fitted to the forces in 100 randomly displaced supercells, with Born charges found by perturbation theory with r²SCAN.", "The strongest bonds set the cubic forces' share, which says little of a loosely held atom.", "The carriers' medians are weighted by the heat that each mode carries, and that of the free path needn't be the product of the other two. These medians follow whichever modes still carry the heat, so more scattering can raise them.", "Branches are counted from the lowest at each wavevector.", "The phonons' mesh has 867 wavevectors, and a listed mode's share of the heat is that of all its equivalent wavevectors together. The modes nearest Γ also stand for the longer waves that the mesh misses, so their shares, and those of the lowest frequencies, depend on the mesh.", "Tunnelling between branches is in the conductivity, and is left out of the shares of the heat and of the medians.", "An element's sites are numbered in the order in which the structure lists them.", "Wavevectors q are in the reciprocal axes of the conventional cell.", "The remaining notes are on the crystal's structure and ground state.", "The gap in r²SCAN+rVV10 is typically 20 to 30% too narrow, by our tests."], "caution": "Some of these results are doubtful; see the notes after them.", "structure": {"cell": {"a": 3.82, "c": 15.666}, "sites": [["Mg", "2d", "1/3", "2/3", 0.1025], ["Ga", "2d", "1/3", "2/3", 0.6757], ["Se", "1a", 0, 0, 0], ["Se", "2d", "1/3", "2/3", 0.3948], ["S", "2d", "1/3", "2/3", 0.8153]], "relaxed_in": "r²SCAN+rVV10", "starting_structure": "a calculated one, made by putting other elements into a structure from the Materials Project or the Crystallography Open Database and relaxing it with the learned potential PET-OMat"}, "values": {"conductivity_W_per_m_K": 3.8, "conductivity_by_axis_W_per_m_K": {"a": 5.4, "b": 5.4, "c": null}, "isotopically_pure_conductivity_W_per_m_K": 3.9, "conductivity_in_100_nm_grains_W_per_m_K": 2.9, "frequency_below_which_heat_is_carried_in_100_nm_grains_cm-1": {"50%": 73, "90%": 114}, "percent_of_heat_by_the_lowest_three_branches_in_100_nm_grains": 46, "lattice_thermal_diffusivity_mm2_per_s": 2.1, "isochoric_heat_capacity_MJ_per_m3_K": 1.84, "heat_carriers": {"median_free_path_nm": 25, "median_speed_km_per_s": 2.3, "median_lifetime_ps": 9.8, "percent_of_heat_capacity_that_carries_half_the_heat": 1.9}, "frequency_below_which_heat_is_carried_cm-1": {"50%": 64, "90%": 104}, "percent_of_heat_by_frequency_cm-1": {"0 to 20": 6, "20 to 40": 21, "40 to 60": 19, "60 to 80": 23, "80 to 100": 19, "100 to 120": 5, "120 to 140": 2, "over 140": 5}, "percent_of_heat_by_branch": {"1": 14, "2": 19, "3": 19, "4": 14, "5": 6, "6": 10, "7 to 27": 19}, "modes_that_carry_the_most_heat": [{"branch": 3, "at": "q = (1/17, 0, 0)", "equivalent_wavevectors": 6, "frequency_cm-1": 30, "speed_km_per_s": 5.0, "lifetime_ps": 28, "percent_of_heat": 4.3}, {"branch": 3, "at": "q = (1/17, 0, 1/3)", "equivalent_wavevectors": 6, "frequency_cm-1": 33, "speed_km_per_s": 4.0, "lifetime_ps": 23, "percent_of_heat": 2.7}, {"branch": 2, "at": "q = (1/17, 0, 0)", "equivalent_wavevectors": 6, "frequency_cm-1": 17, "speed_km_per_s": 2.8, "lifetime_ps": 49, "percent_of_heat": 2.5}, {"branch": 3, "at": "q = (0, 1/17, 1/3)", "equivalent_wavevectors": 6, "frequency_cm-1": 33, "speed_km_per_s": 4.1, "lifetime_ps": 20, "percent_of_heat": 2.4}, {"branch": 1, "at": "q = (1/17, 0, 0)", "equivalent_wavevectors": 6, "frequency_cm-1": 13, "speed_km_per_s": 2.4, "lifetime_ps": 60, "percent_of_heat": 2.4}, {"branch": 4, "at": "q = (1/17, 1/17, 1/3)", "equivalent_wavevectors": 12, "frequency_cm-1": 50, "speed_km_per_s": 3.2, "lifetime_ps": 25, "percent_of_heat": 2.4}, {"branch": 4, "at": "q = (1/17, 1/17, 0)", "equivalent_wavevectors": 6, "frequency_cm-1": 52, "speed_km_per_s": 4.0, "lifetime_ps": 22, "percent_of_heat": 2.0}, {"branch": 1, "at": "q = (0, 1/17, 1/3)", "equivalent_wavevectors": 6, "frequency_cm-1": 22, "speed_km_per_s": 2.5, "lifetime_ps": 38, "percent_of_heat": 1.7}], "heat_capacity_weighted_anharmonic_linewidth_percent_of_frequency": 4.2, "cubic_forces_at_classical_thermal_displacements_percent_of_harmonic": 28, "four_phonon_percent_of_heat_carrying_phonons_scattering": 12, "tunnelling_percent_of_conductivity": 5}, "ground_state": {"method": "r²SCAN+rVV10", "program": "dft", "energy_above_hull_meV_per_atom": 4, "magnetic_order": "none"}, "notes_on_the_results": {"notes": ["The lowest value by direction isn't settled, since much of it is tunnelling between modes, which this method overestimates across weakly bound layers or chains. So only the highest counts as a value.", "The conductivity would be 15% higher without four-phonon scattering, and 5% lower in the relaxation-time approximation.", "Our own correction for the longest sound waves, which phono3py's mesh samples poorly, gives 8% of the conductivity.", "The grains' walls are taken to scatter every phonon. The conductivity in grains includes 0.20 W/(m K) of tunnelling, which was calculated again with the walls' scattering added to the modes' widths.", "Tunnelling isn't calculated again for the mean values without four-phonon scattering and with one isotope of each element, but is held at 0.19 W/(m K).", "By the fitted force constants, the lowest optical mode at Γ is 35 cm⁻¹, moving the atoms mostly perpendicular to c, with 50% of its kinetic energy on Se (50% on Se2) and 47% on Ga; and the lowest mode of the waves that double the cell, at A, is 16 cm⁻¹, moving the atoms mostly perpendicular to c, with 48% of its kinetic energy on Se (29% on Se2 and 19% on Se1), 26% on Ga, 15% on S and 12% on Mg. Under 40 cm⁻¹ the fit can be off by tens of cm⁻¹, and can hide a weak instability. A mode can be low because its atoms are heavy, so these shares needn't show which atom is held most loosely.", "At 600 K its phonons are strongly damped. Heat then also shifts their frequencies, which is left out, and can change the value by a third or more.", "A separate calculation of its harmonic spectrum, by frozen waves, found no imaginary mode at its own wavevectors."]}, "run_times": {"this_property": ["Drawing of randomly displaced supercells: 1 s on 4 vCPUs (AMD EPYC).", "r²SCAN+rVV10 single point, 86 runs: from 9 s (45 atoms, 5 k-points) to 32 s (45 atoms, 24 k-points) on 16 vCPUs, summing to 18 min.", "r²SCAN+rVV10 single point, 18 runs (27 atoms): from 20 s (9 k-points) to 28 s (10 k-points) on 4 vCPUs (AMD EPYC), summing to 7.1 min.", "r²SCAN DFPT permittivity and Born charges with their ground state (9 atoms, 144 k-points, 432-point k-mesh for the density and further k-points of its own for the field's response): 44 s on 16 vCPUs (AMD EPYC).", "phono3py and FourPhonon, phonon Boltzmann transport with three-phonon scattering and randomly sampled four-phonon processes, after a fit of force constants to given forces (9 atoms, 867 three-phonon q-points): 3.0 min on 16 vCPUs (AMD EPYC).", "Together these used 6.4 vCPU-hours."]}}